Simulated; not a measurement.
{"step": "CH2C* → CHC* + H*", "face": "IrSi(011)", "about": "Part of a network of reactions for the thermal atomic layer deposition of IrSi on itself. The slab was cut from the crystal at rev-vdW-DF2's lattice (a = 5.556, b = 3.295, c = 6.265 Å), and is 7.4 Å thick, with its lowest 50% of atoms held and Si outermost. In rev-vdW-DF2 it had the lowest surface energy, by only 1 to 3%, of 38 endings of 9 low-index faces that aren't polar, each in its smallest cell, at chemical potentials midway between those of the film's equilibria with its two neighbouring solids. In rev-vdW-DF2's tests of this slab with Cl, CO and an adatom, a finer k-mesh than the energies' moved an energy of adsorption by up to 0.03 eV (1.6%), and more held layers by 0.07 eV (4.1%), where the percentages are of those energies' mean size.", "method": "Plane-wave PAW DFT in our DFT code. rev-vdW-DF2 made the structures and vibrations, from starts that learned potentials proposed, and r²SCAN+rVV10, optB88-vdW and RPBE are single points on those structures. optB88-vdW is close kin to rev-vdW-DF2, so their agreement shows little, and RPBE has no dispersion, so it binds large fragments too weakly. A star marks what is adsorbed. Each fragment is alone in its cell on a clean face, where a film that grows is crowded and rough. Energies are electronic, with no zero-point energy unless they say so. The slab is Ir48Si48, with its lowest 48 atoms held, in a cell of 1.57 nm² by 25 Å, with a dipole correction. Its k-mesh is 2×2 shifted for structures and 2×2 shifted for energies, which are extrapolated from a Gaussian smearing of 0.2 eV. Each energy had a search for lower electronic states. rev-vdW-DF2's also tested for a magnet, and the other methods have spin only where it found one. Wavenumbers are with the slab held still, so by the reduced mass the stretch of a bond to one of its atoms is too low, by up to about half where that atom is much the lighter. Reactants and products are each at their lowest found, and apart, from runs that aren't among those timed here. Atoms count as bonded within 1.22 times the sum of their covalent radii plus 0.1 Å, and hollows of different stacking aren't told apart.", "search": "The learned potential PET-MAD began 18 scans and 40 guesses with the bonds half made, and refined the lowest, which it also tried at 24 other places. Another learned potential climbed from 32 copies of the lowest tops. DFT tried 4 of the lowest paths, and a lower one may exist. Moves between sites and conformers are taken to be faster than the step. One calculator jumped between all these structures, which is the likely cause of any warning on its trajectory's energy.", "known_errors": ["Against 15 barriers of small molecules on Ru, Rh, Ir and NiAl, derived from measurements (three are those of functionals that match molecular beams, one of them RPBE), the mean absolute error was 0.41 eV (46% of the mean size) in rev-vdW-DF2, 0.50 (55%) in r²SCAN+rVV10, 0.35 (39%) in optB88-vdW and 0.16 (18%) in RPBE. On average rev-vdW-DF2 put the 7 from the gas 0.56 eV (77%) too low, the 5 splittings on the surface 0.29 eV (31%) too low and the 3 recombinations 0.28 eV (22%) too high. In rev-vdW-DF2, 29 differences between them of over 0.2 eV (0.87 on average) were 58% off, and 86% had the right sign. So rev-vdW-DF2 missed our pass mark (0.2 eV and 25%, with differences under 50% off and 85% right in sign). RPBE met it. Trends between faces are barely tested. No measured case had a halogen, a precursor or a large ligand, or was on Mo or a silicide.", "A random 162 steps were searched again on PET-MAD alone, about three times as hard and from another seed. In rev-vdW-DF2 its top was over 0.1 eV lower (about 14% of a typical barrier) in 24, and that much higher in 11. Only 10 of the lower ones were converged saddles that lead to the products, and those were at most 0.5 eV lower.", "As a test of the program alone, VASP made r²SCAN+rVV10 single points on the same structures for 1099 steps of smaller fragments without spin. Its barriers differed from our DFT code's by a mean 0.004 eV (0.6% of their mean size), and by at most 0.03."], "outcome": "The top is a saddle that was converged on DFT's forces, with a negative curvature along its mode. DFT relaxations from its two sides gave the structures before and after it. Those could stop at 0.05 eV/Å, so either may be a shelf and no true minimum.", "top_above_the_reactants_eV": {"rev-vdW-DF2": 1.17, "r²SCAN+rVV10": 1.23, "optB88-vdW": 1.24, "RPBE": 1.28, "range": "0.11 eV, 9% of their mean size (0.07 eV without RPBE)"}, "reaction_energy_eV": {"rev-vdW-DF2": 0.34, "r²SCAN+rVV10": 0.0, "optB88-vdW": 0.52, "RPBE": 0.53, "range": "0.53 eV, 153% of their mean size (0.52 eV without RPBE)", "signs": "too near zero to tell"}, "rates": {"about": "By transition-state theory, at kT/h over the highest in free energy of the top and the two sides, with no tunnelling, diffusion or count of equivalent paths. Where two fragments meet, a constant is per site, and is to be multiplied by both coverages. The adsorbate's atoms vibrate harmonically on a rigid slab, with imaginary modes and those under 50 cm⁻¹ raised to that, which understates the entropy of what is loosely bound.", "°C": [200, 300, 400], "forward": {"rev-vdW-DF2_zero_point_change_to_the_top_eV": -0.18, "rev-vdW-DF2_prefactor_over_the_top_at_300_°C_per_s": "7.7e+12", "log10_rate_constant_per_s": {"rev-vdW-DF2": [2.3, 4.2, 5.5], "r²SCAN+rVV10": [1.6, 3.6, 5.1], "optB88-vdW": [1.5, 3.5, 5.0], "RPBE": [1.1, 3.2, 4.7], "range": [1.2, 1.0, 0.8], "range_without_RPBE": [0.8, 0.7, 0.5]}}, "backward": {"rev-vdW-DF2_zero_point_change_to_the_top_eV": -0.08, "rev-vdW-DF2_prefactor_over_the_top_at_300_°C_per_s": "7.3e+12", "log10_rate_constant_per_s": {"rev-vdW-DF2": [4.9, 6.3, 7.3], "r²SCAN+rVV10": [0.5, 2.7, 4.3], "optB88-vdW": [6.0, 7.2, 8.1], "RPBE": [5.7, 7.0, 7.9], "range": [5.5, 4.5, 3.8], "range_without_RPBE": [5.5, 4.5, 3.8]}}}, "in_rev-vdW-DF2": {"apart": {"CH2C*": "C to 2 Ir and 1 Si; C to 1 Si", "CHC*": "C to 2 Ir and 1 Si; C to 1 Ir and 1 Si", "H*": "H to 1 Ir"}, "along_the_path": {"before": {"eV_against_the_top_on_the_structures_mesh": -1.17, "parting_C2–H4_Å": 1.1, "bonded": "C to 2 Ir and 1 Si; C to 1 Si"}, "top": {"eV_against_the_top_on_the_structures_mesh": 0.0, "parting_C2–H4_Å": 1.44, "bonded": "C to 2 Ir; C to 1 Si; H to 1 Ir"}, "after": {"eV_against_the_top_on_the_structures_mesh": -0.41, "parting_C2–H4_Å": 2.45, "bonded": "C to 2 Ir and 1 Si; C to 1 Si; H to 1 Ir"}}, "at_the_top": {"bonds_to_the_slab_Å": {"C1–Ir(s)": [2.01, 2.02], "C2–Si(s)": [1.91], "H4–Ir(s)": [1.85]}, "own_bonds_Å": {"C1–C2": 1.4, "C2–H3": 1.09}, "bader_charge_e": -0.86, "bader_charges_e": {"C1": -0.32, "C2": -0.71, "H3": 0.09, "H4": 0.08}, "work_function_eV": {"clean": 4.95, "with_it": 4.83}, "d_band_centre_of_the_bonded_atoms_when_clean_eV": -2.12, "largest_move_of_a_slab_atom_Å": 0.39, "wavenumbers_cm-1": "977i 269 402 469 503 587 699 854 1003 1072 1275 3065", "structure_Å": "C1 0.00 0.00 0.80; C2 -1.10 -0.47 1.52; H3 -1.11 -0.90 2.53; H4 -1.44 -1.63 0.75; Ir(s) -0.34 1.20 -0.78; Ir(s) 1.63 -0.61 -0.21; Si(s) -2.41 0.14 0.27; Ir(s) -2.51 -2.26 -0.63"}}, "run_times": ["a search for a fragment's poses with the learned potential PET-MAD (100 atoms): 243 s on 16 vCPUs (Intel Xeon).", "a search for a step's saddles with the learned potential PET-MAD (100 atoms): 488 s on 16 vCPUs (AMD EPYC).", "rev-vdW-DF2 search for a saddle and its ends in our DFT code, with the learned potential PET-MAD choosing the steps, 2 runs (100 atoms): 894 to 2,539 s each on 16 vCPUs (Intel Xeon).", "rev-vdW-DF2 relaxation of a slab in our DFT code (96 atoms): 55 s on 16 vCPUs (AMD EPYC).", "rev-vdW-DF2 single point on a slab in our DFT code, with a search for lower electronic states, 3 runs (96 to 100 atoms): 29 to 901 s each on 16 vCPUs (AMD EPYC, Intel Xeon).", "r²SCAN+rVV10 single point on a slab in our DFT code, with a search for lower electronic states, 2 runs (96 to 100 atoms): 116 to 195 s each on 16 vCPUs (AMD EPYC).", "optB88-vdW single point on a slab in our DFT code, with a search for lower electronic states, 2 runs (96 to 100 atoms): 31 to 47 s each on 16 vCPUs (AMD EPYC).", "RPBE single point on a slab in our DFT code, with a search for lower electronic states, 2 runs (96 to 100 atoms): 21 to 30 s each on 16 vCPUs (AMD EPYC).", "searches for saddles and their ends with a learned potential, and not DFT (100 atoms): 14 s on one shared H100.", "rev-vdW-DF2 force constants of an adsorbate by finite differences in our DFT code (100 atoms): 432 s on 16 vCPUs (AMD EPYC)."]}